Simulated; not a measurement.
{"material": "amorphous SiO₂/largely crystalline HfO₂ with an oxide layer of 75% Y and 25% Ge", "family": "dipole layers between amorphous silica and largely crystalline hafnia", "design": {"dopant": "Y", "codopant": "Ge", "share": 25}, "added_cations_1e14_per_cm2": {"Ge": 1.81, "Y": 5.44}, "method": "Learned potentials made this structure. NEP89 quenched the two films, and PET-MAD relaxed them, and then, with every mass set to 25 u, melted the middle of the stack at 5000 K, held it at 3200 K for 4.5 ps, cooled it to 1400 K in 9 ps and then to 100 K, and relaxed it. r²SCAN at 500 eV (PAW, Γ point, dipole correction) then relaxed it for up to 12 steps, towards 0.12 eV/Å. Atoms tagged 0 stayed where the potentials put them, and those tagged 2 moved as one body. The undoped stacks' and crystalline oxides' values were calculated beforehand in the DFT code, with the same PAW files. A threshold shift is the vacuum step of a blank, which is the same stack with a layer of HfO₂, less this stack's.", "check_against_measurements": "This method missed its check: for six elements, differences between mean shifts were 0.32 V off, where 0.25 was allowed and predicting no change gives 0.44. That supports a large change's direction, and not its size. The other quantities are unchecked. No measured shift was compared for Ge. Measured with Y alone, in other stacks: −0.14 V for 0.1 nm of its oxide, and −0.22 V for 0.7 nm (Zheng et al., IEEE Transactions on Electron Devices, 2022).", "limits": "There is no silicon channel, gate metal or fixed charge, and the layer was put at the interface by hand. The potentials have no explicit long-range electrostatics. PET-MAD's energies favour large dipoles more than r²SCAN's do, so it probably exaggerates differences between layers. The slab's free faces can set its gap. The melt's height is fixed by an assumed volume for each oxide, which the added thickness mostly repeats.", "note": "This is one small glass. Its step scatters from glass to glass by 0.6 to 1.2 V, depending on the layer, so only the mean of many is a prediction. A state's shares are as the DFT code divides it among the atoms, and another division would give other shares.", "zero_of_the_shifts": "The blank only adds HfO₂ to HfO₂, which should shift nothing, yet its vacuum step lies 0.26 ± 0.05 V from that of the stack with no layer, for an unknown cause. So the zero of these shifts is unsure by about that much, and those from the blank were mostly more negative than the measured ones.", "threshold_shift_of_all_cells_V": {"mean": -0.322, "standard_error": 0.075, "cells": 128, "mean_from_the_stack_with_no_layer": -0.057}, "r2SCAN": {"vacuum_step_hafnia_less_silica_eV": -1.417, "slab_gap_eV": 4.13, "highest_filled_state_shares": {"O": 0.95, "Si": 0.02, "Hf": 0.02, "Ge": 0.0, "Y": 0.01}, "lowest_empty_state_shares": {"O": 0.39, "Si": 0.0, "Hf": 0.61, "Ge": 0.0, "Y": 0.0}, "threshold_shift_V": -0.412, "largest_force_left_eV_per_angstrom": 1.014, "dopants": {"Ge": {"effective_coordination_number": 4.09, "oxygen_bond_angstrom": 1.771, "share_of_its_oxygens_on_Si": 0.75, "share_of_its_oxygens_on_Hf": 0.0}, "Y": {"effective_coordination_number": 5.23, "oxygen_bond_angstrom": 2.268, "share_of_its_oxygens_on_Si": 0.46, "share_of_its_oxygens_on_Hf": 0.5}}, "Si_O_Si_bridges": 40, "oxygens_on_one_Si": 16, "O_O_bonds": 0}, "structure_from_the_learned_potentials": {"cell_angstrom": [10.5, 10.5, 29.0], "elements": "O O Si O O Si O O O O Si Si O Si O O Si Si Si O Si O O O Si Si O O O O Si Si O O O O Si O O O O O Si O Si Si O Si O O O O Si O O O O O O O O Si O Si Si Si O O Si O O O O O Hf O O O O O O Hf Hf Hf Hf O Hf Hf O O O O O O O Hf O Hf O O O O O O Hf O Hf Hf O O Hf O Hf O O O O O Hf Hf Hf O O Hf O O O Hf O O O Hf Hf O O Hf O O O O Hf Hf O O Ge O O Y O Y O O O Y Ge Y O O Y O O O O Y O", "tags": "100111001101111001110010100101000110100000010100001100010110011111110101211221212111122111112222212112211222112221221111111122221112212212112222111111111111111111111", "positions_angstrom": [[9.374, 0.178, 11.75], [4.109, 6.675, 7.303], [1.584, 4.051, 7.826], [3.918, 10.465, 12.784], [2.122, 3.363, 11.784], [1.62, 7.219, 12.018], [2.352, 7.379, 5.55], [8.678, 5.124, 7.443], [2.565, 1.577, 9.832], [8.872, 3.363, 9.549], [1.629, 8.667, 6.27], [1.995, 3.173, 13.426], [1.318, 10.198, 12.305], [1.506, 8.915, 9.428], [7.922, 9.887, 9.692], [1.655, 8.47, 7.896], [7.398, 9.168, 8.359], [6.053, 7.322, 12.451], [9.272, 9.625, 10.55], [8.205, 1.218, 14.388], [3.836, 0.393, 6.128], [2.869, 3.189, 7.358], [3.414, 2.807, 14.136], [0.127, 3.354, 7.662], [0.692, 4.331, 15.58], [7.943, 5.652, 6.079], [7.91, 9.407, 5.259], [9.158, 8.048, 10.805], [6.96, 10.434, 7.439], [2.386, 5.832, 11.725], [5.672, 6.67, 7.722], [6.789, 10.482, 5.818], [5.194, 10.15, 5.578], [2.932, 9.577, 9.703], [5.767, 6.643, 10.978], [5.534, 3.272, 6.484], [2.55, 9.74, 13.246], [0.074, 8.82, 5.782], [6.182, 8.06, 8.418], [6.534, 6.389, 6.391], [7.602, 4.289, 5.207], [2.514, 9.981, 5.876], [3.943, 3.288, 6.128], [4.978, 0.352, 10.326], [9.007, 8.393, 5.985], [5.287, 10.451, 11.896], [3.984, 0.674, 7.733], [2.973, 6.073, 6.297], [8.116, 2.613, 7.11], [3.692, 1.853, 5.374], [6.7, 4.179, 10.876], [1.724, 4.41, 9.435], [9.042, 3.619, 7.957], [3.614, 4.779, 5.474], [7.008, 1.477, 5.174], [0.192, 7.018, 12.795], [8.846, 6.849, 5.432], [1.352, 7.731, 10.496], [9.134, 5.296, 11.248], [8.65, 8.45, 7.583], [5.913, 5.393, 8.691], [3.65, 0.5, 9.352], [6.67, 3.557, 14.201], [8.293, 3.958, 10.954], [2.612, 4.561, 10.77], [5.618, 5.21, 10.273], [7.626, 7.04, 12.902], [4.186, 4.492, 10.465], [7.038, 2.917, 5.944], [0.194, 9.931, 9.672], [1.665, 5.462, 7.048], [6.212, 1.158, 12.455], [0.474, 5.982, 23.82], [6.801, 5.834, 19.623], [2.786, 4.277, 19.766], [8.114, 7.724, 21.811], [5.394, 0.728, 22.006], [3.948, 7.677, 18.045], [8.158, 2.472, 23.766], [4.059, 9.473, 20.031], [0.469, 2.482, 23.825], [8.049, 8.31, 16.257], [2.657, 7.828, 19.646], [0.128, 6.209, 18.174], [5.229, 6.058, 18.311], [0.467, 9.485, 23.826], [6.866, 4.223, 23.393], [7.976, 7.585, 19.774], [9.184, 9.262, 20.162], [3.556, 0.639, 17.965], [6.434, 8.074, 18.624], [9.331, 6.017, 20.153], [8.114, 4.221, 21.808], [8.158, 9.468, 23.772], [5.393, 4.228, 22.003], [1.616, 7.734, 23.397], [0.144, 0.73, 22.009], [2.446, 0.783, 19.673], [2.864, 7.739, 21.81], [4.04, 2.393, 20.128], [1.564, 2.728, 19.454], [8.114, 0.72, 21.813], [5.393, 7.731, 22.005], [9.477, 4.489, 18.094], [5.172, 2.401, 18.344], [0.142, 7.733, 22.01], [4.278, 2.479, 22.292], [6.865, 7.724, 23.396], [1.033, 5.567, 16.572], [5.615, 5.393, 16.468], [1.614, 0.733, 23.4], [8.163, 5.968, 23.766], [9.529, 2.477, 22.295], [5.072, 2.146, 16.376], [5.717, 2.476, 23.82], [2.91, 9.484, 23.771], [4.057, 4.273, 18.251], [1.2, 2.953, 16.437], [8.178, 4.251, 19.696], [10.337, 9.457, 18.569], [10.327, 2.484, 18.138], [8.789, 2.268, 16.985], [0.801, 0.7, 18.183], [5.123, 9.51, 18.137], [2.865, 4.231, 21.807], [2.915, 5.983, 23.761], [2.912, 2.486, 23.769], [9.531, 5.977, 22.294], [9.156, 7.648, 18.088], [6.798, 3.531, 18.419], [4.033, 6.07, 20.155], [9.527, 9.48, 22.298], [6.863, 0.723, 23.398], [6.212, 0.666, 18.483], [5.721, 5.977, 23.817], [4.282, 5.98, 22.289], [1.18, 7.989, 18.146], [0.143, 4.228, 22.009], [1.555, 5.87, 19.548], [1.484, 9.55, 20.03], [1.619, 4.23, 23.395], [4.277, 9.48, 22.296], [5.716, 9.476, 23.824], [2.864, 0.737, 21.814], [9.118, 6.846, 12.053], [9.342, 2.608, 19.995], [2.154, 10.238, 14.75], [10.089, 0.083, 13.894], [8.108, 6.405, 16.11], [2.927, 1.476, 15.9], [1.652, 4.538, 14.248], [0.858, 2.036, 13.428], [8.535, 2.837, 12.09], [7.305, 0.858, 16.432], [7.35, 2.218, 13.259], [4.828, 4.7, 14.612], [9.698, 4.214, 15.097], [5.172, 6.521, 13.523], [0.869, 1.427, 11.121], [5.893, 8.944, 12.159], [2.578, 8.118, 12.973], [8.883, 10.0, 17.254], [9.046, 8.959, 14.744], [7.884, 4.334, 16.166], [6.225, 9.372, 16.352]]}, "structure_after_r2SCAN": {"cell_angstrom": [10.5, 10.5, 29.0], "elements": "O O Si O O Si O O O O Si Si O Si O O Si Si Si O Si O O O Si Si O O O O Si Si O O O O Si O O O O O Si O Si Si O Si O O O O Si O O O O O O O O Si O Si Si Si O O Si O O O O O Hf O O O O O O Hf Hf Hf Hf O Hf Hf O O O O O O O Hf O Hf O O O O O O Hf O Hf Hf O O Hf O Hf O O O O O Hf Hf Hf O O Hf O O O Hf O O O Hf Hf O O Hf O O O O Hf Hf O O Ge O O Y O Y O O O Y Ge Y O O Y O O O O Y O", "tags": "100111001101111001110010100101000110100000010100001100010110011111110101211221212111122111112222212112211222112221221111111122221112212212112222111111111111111111111", "positions_angstrom": [[9.403, 0.179, 11.761], [4.109, 6.675, 7.303], [1.584, 4.051, 7.826], [3.907, 10.403, 12.768], [2.146, 3.215, 11.644], [1.706, 7.026, 11.927], [2.352, 7.379, 5.55], [8.678, 5.124, 7.443], [2.483, 1.446, 9.766], [8.904, 3.472, 9.551], [1.629, 8.667, 6.27], [2.184, 3.024, 13.26], [1.297, 9.997, 12.254], [1.501, 8.812, 9.448], [7.929, 9.803, 9.729], [1.655, 8.47, 7.896], [7.398, 9.168, 8.359], [5.958, 7.2, 12.432], [9.266, 9.566, 10.621], [8.298, 1.015, 14.198], [3.836, 0.393, 6.128], [2.869, 3.189, 7.358], [3.633, 2.721, 13.913], [0.127, 3.354, 7.662], [0.812, 4.134, 15.312], [7.943, 5.652, 6.079], [7.91, 9.407, 5.259], [9.143, 8.043, 11.064], [6.96, 10.434, 7.439], [2.572, 5.701, 11.628], [5.672, 6.67, 7.722], [6.789, 10.482, 5.818], [5.194, 10.15, 5.578], [2.934, 9.476, 9.728], [5.645, 6.538, 10.974], [5.534, 3.272, 6.484], [2.571, 9.544, 13.134], [0.074, 8.82, 5.782], [6.182, 8.06, 8.418], [6.534, 6.389, 6.391], [7.602, 4.289, 5.207], [2.514, 9.981, 5.876], [3.943, 3.288, 6.128], [4.947, 0.28, 10.302], [9.007, 8.393, 5.985], [5.27, 10.339, 11.849], [3.984, 0.674, 7.733], [2.973, 6.073, 6.297], [8.116, 2.613, 7.11], [3.692, 1.853, 5.374], [6.729, 4.133, 10.892], [1.732, 4.39, 9.409], [9.042, 3.619, 7.957], [3.614, 4.779, 5.474], [7.008, 1.477, 5.174], [0.379, 6.714, 12.778], [8.846, 6.849, 5.432], [1.351, 7.559, 10.429], [9.076, 5.346, 11.432], [8.65, 8.45, 7.583], [5.913, 5.393, 8.691], [3.618, 0.411, 9.33], [6.804, 3.397, 14.022], [8.343, 4.015, 10.99], [2.691, 4.426, 10.68], [5.629, 5.109, 10.25], [7.466, 6.816, 12.984], [4.252, 4.271, 10.362], [7.038, 2.917, 5.944], [0.179, 9.803, 9.713], [1.665, 5.462, 7.048], [6.244, 1.01, 12.392], [0.524, 5.824, 23.418], [6.919, 5.628, 19.14], [2.845, 4.117, 19.346], [8.164, 7.566, 21.409], [5.444, 0.57, 21.604], [3.923, 7.512, 17.623], [8.209, 2.314, 23.363], [4.038, 9.323, 19.631], [0.519, 2.324, 23.423], [8.283, 7.963, 15.607], [2.63, 7.614, 19.224], [0.007, 6.094, 17.687], [5.286, 5.937, 17.985], [0.517, 9.327, 23.424], [6.917, 4.065, 22.99], [7.994, 7.461, 19.408], [9.214, 9.164, 19.719], [3.637, 0.471, 17.597], [6.245, 7.919, 18.644], [9.384, 5.888, 19.732], [8.165, 4.063, 21.405], [8.209, 9.31, 23.369], [5.444, 4.07, 21.6], [1.666, 7.576, 22.995], [0.194, 0.572, 21.607], [2.512, 0.569, 19.306], [2.914, 7.581, 21.408], [4.129, 2.228, 19.742], [1.66, 2.523, 19.166], [8.164, 0.562, 21.411], [5.444, 7.573, 21.602], [9.562, 4.256, 17.748], [5.264, 2.182, 17.994], [0.192, 7.575, 21.608], [4.329, 2.321, 21.89], [6.915, 7.566, 22.993], [1.067, 5.436, 16.219], [5.971, 5.321, 16.215], [1.664, 0.575, 22.998], [8.214, 5.81, 23.364], [9.58, 2.319, 21.892], [5.234, 1.869, 16.035], [5.768, 2.318, 23.418], [2.96, 9.326, 23.368], [4.167, 4.098, 17.839], [1.39, 2.832, 16.229], [8.268, 4.059, 19.334], [10.392, 9.309, 18.118], [10.469, 2.331, 17.835], [8.9, 1.92, 16.783], [0.882, 0.541, 17.81], [5.13, 9.297, 17.794], [2.915, 4.073, 21.404], [2.965, 5.825, 23.359], [2.962, 2.328, 23.366], [9.582, 5.819, 21.891], [9.053, 7.647, 17.707], [6.916, 3.228, 18.105], [4.065, 5.902, 19.759], [9.578, 9.322, 21.895], [6.913, 0.565, 22.995], [6.283, 0.408, 18.147], [5.771, 5.819, 23.414], [4.332, 5.822, 21.886], [1.145, 7.809, 17.728], [0.194, 4.07, 21.606], [1.575, 5.666, 19.021], [1.498, 9.347, 19.597], [1.669, 4.072, 22.993], [4.327, 9.322, 21.893], [5.767, 9.318, 23.421], [2.915, 0.579, 21.411], [9.157, 6.911, 12.372], [9.458, 2.444, 19.676], [2.166, 9.946, 14.669], [10.207, -0.122, 13.918], [8.783, 6.105, 15.862], [3.021, 1.278, 15.546], [1.8, 4.387, 14.032], [1.147, 1.809, 13.435], [8.63, 2.754, 11.977], [7.396, 0.58, 16.172], [7.46, 2.045, 13.078], [4.966, 4.56, 14.45], [9.847, 3.805, 14.825], [5.033, 6.436, 13.5], [0.846, 1.297, 11.109], [5.848, 8.829, 12.144], [2.716, 7.971, 12.786], [9.359, 9.685, 16.205], [9.241, 8.428, 13.931], [8.05, 4.077, 15.888], [6.513, 8.972, 16.131]]}, "run_times": ["melt and quench of 2 cells with the learned potential PET-MAD, 64 runs (165 atoms): 2,286 to 6,324 s each on 4 vCPUs (AMD EPYC, Intel Xeon).", "r²SCAN relaxation, 128 runs (165 atoms): 93 to 1,275 s each on 16 vCPUs (AMD EPYC, Intel Xeon).", "HSE06 single point, 4 runs (165 atoms): 415 to 929 s each on 16 vCPUs (AMD EPYC, Intel Xeon)."]}